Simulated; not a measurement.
{"formula": "FeNi7", "space_group": "Fm-3m", "property": "surface energy and work function", "of": {"face": "(1 0 0)", "terminations": ["4 Ni, with FeNi3 at 1.75 Å beneath it as cut", "FeNi3, with 4 Ni at 1.75 Å beneath it as cut"]}, "method": {"name": "r²SCAN on a slab", "program": "dft", "known_error": "In our r²SCAN tests on four faces of Fe and Ni, work functions were 0.25 to 1.0 eV too low, and Fe's mean surface energy matched measurement; other magnets' are untested."}, "notes": ["The slab was started in the crystal's magnetic order, and no other was tried at the face.", "The surface stress is rough: in our test on one face of a metal, it went from 0.8 to 1.9 N/m with the mesh and the thickness.", "The moments are sizes, for each element's outermost atoms, however deep those lie. Each is within a sphere whose radius is about 0.4 of its atom's shortest bond, so a change in that bond at the face changes the value by that alone.", "The cut breaks 49.1 Ni–Ni (2.47 Å) and 16.4 Fe–Ni (2.47 Å) bonds per nm², for the two new faces together.", "The slab's two sides differ, so its energy and stress are their means, and any pair of numbers is in the order of the terminations.", "The slab is bare and stoichiometric. A learned potential (PET-OMat) chose its cut and starting positions, from which r²SCAN relaxed it, with its middle held. A reconstruction may have been missed, and no other thickness was tried.", "The remaining notes are on the crystal's structure and ground state.", "r²SCAN puts the magnetic metals Cr, Fe and Co too low in energy beside many of their compounds, so one that has been made can seem unstable, most of all where that element is among its competing phases.", "r²SCAN can give a metal moments that are too large, or that the real one lacks, and can choose the wrong order."], "structure": {"cell": {"a": 6.991}, "sites": [["Fe", "4a", 0, 0, 0], ["Ni", "4b", 0.5, 0.5, 0.5], ["Ni", "24d", 0, 0.25, 0.25]], "relaxed_in": "r²SCAN", "starting_structure": "a calculated one from the Alexandria database", "slab": {"atoms": 24, "thickness_A": 10.5, "surface_cell": {"a": 4.94, "b": 4.94, "gamma": 90.0}}}, "values": {"mean_surface_energy_J_per_m2": 2.57, "work_function_eV": [4.83, 4.84], "mean_tensile_surface_stress_averaged_over_directions_N_per_m": 2.3, "outer_atoms_move_out_from_slab_middle_A": [{"Ni": -0.07}, {"Fe": 0.06, "Ni": -0.07}], "moment_within_spheres_of_topmost_atoms_μB": [{"Ni": 0.86, "Fe": 3.1}, {"Ni": 0.84, "Fe": 3.27}], "their_moment_within_spheres_in_the_crystal_μB": [{"Ni": 0.78, "Fe": 3.13}, {"Ni": 0.78, "Fe": 3.13}]}, "ground_state": {"method": "r²SCAN", "program": "dft", "energy_above_hull_meV_per_atom": 17, "magnetic_order": "ferromagnetic"}, "run_times": {"this_property": ["The learned potential PET-OMat, first guess at the structure, which DFT may not use (8 atoms): 9 s on 4 vCPUs (AMD EPYC).", "The learned potential PET-OMat, screening and relaxations of candidate slabs, 3 runs (at most 96 atoms): from 18 s (1 face) to 41 s (7 faces) on 16 vCPUs, summing to 99 s.", "r²SCAN relaxation in a fixed cell, 2 runs (24 atoms, 64 k-points, spin-polarised, cell with vacuum, 4 steps): 2.8 to 5.3 min each on 4 vCPUs (Intel Xeon).", "r²SCAN single point, 5 runs (spin-polarised): from 2.1 min (24 atoms, 121 k-points, cell with vacuum) to 15 min (8 atoms, 2,376 k-points) on 4 vCPUs, summing to 25 min.", "r²SCAN relaxation in a fixed cell, 2 runs (40 atoms, 48 k-points, spin-polarised, cell with vacuum, 4 steps): 2.4 to 5.1 min each on 16 vCPUs.", "r²SCAN single point, 2 runs (40 atoms, 88 k-points, spin-polarised, cell with vacuum): 3.2 min each on 16 vCPUs (AMD EPYC).", "Together these used 6.4 vCPU-hours.", "These runs were for 4 cuts of its faces together."]}}